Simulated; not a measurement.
{"formula": "Ca2Ga2Se2S3", "space_group": "P-3m1", "property": "relaxed structure and formation energy", "method": {"name": "r²SCAN+rVV10", "program": "dft", "known_error": "On layered crystals in our tests, it missed measured formation enthalpies by 0.08 eV per atom and volumes by 1.9% on average. Its competing phases and elements may have used any of our builds. Put on one zero, their energies agreed within 0.13 meV per atom in nine of ten, but about one magnetic run in fifty ended in another state."}, "notes": ["The hull is built from a list of measured and predicted phases of these elements, in the same method. Most of those were relaxed by a learned potential and then loosely by DFT, which in a few left the potential's cell as it was.", "A label such as S1 counts that element's sites, in the structure's order.", "The formation energy is relative to fcc Ca, α-Ga, trigonal Se and orthorhombic S₈.", "Our list of phases has no other structure of this formula, so none was compared.", "The gap in r²SCAN+rVV10 is typically 20 to 30% too narrow, by our tests."], "values": {"formation_energy_eV_per_atom": -1.49, "energy_above_hull_meV_per_atom": 35, "cohesive_energy_eV_per_atom": 4.28, "band_gap_eV": 1.31, "gap_is_direct": true, "least_direct_gap_eV": 1.31, "density_g_per_cm3": 3.64, "volume_Å3_per_atom": 24.02, "magnetic_order": "none", "dimensions_of_bonding": 2, "is_polar": false, "nearest_neighbours_Å": {"Ga–S": 2.18, "Ga–Se": 2.5, "Ca–S": 2.74}, "neighbours": {"Ca": "6 S (3 at 2.74 and 3 at 2.82 Å) [CaS₆ octahedron]", "Ga": "1 S at 2.18 Å and 3 Se at 2.50 Å [GaSSe₃ tetrahedron, angles 104 to 115°]", "Se": "3 Ga at 2.50 Å", "S1": "6 Ca at 2.82 Å", "S2": "1 Ga at 2.18 Å and 3 Ca at 2.74 Å"}, "shortest_distances_of_other_pairs_Å": {"Ca–Ca": 3.93, "Ga–Ga": 3.93}, "lowest_mixture_of_other_formulas": [{"formula": "CaGa2S4", "space_group": "Fddd", "share_of_atoms": 0.389, "formation_energy_eV_per_atom": -1.329, "structure_is_from": "the Materials Project"}, {"formula": "CaGa2Se4", "space_group": "Fddd", "share_of_atoms": 0.389, "formation_energy_eV_per_atom": -1.172, "structure_is_from": "the Materials Project"}, {"formula": "CaS", "space_group": "Fm-3m", "share_of_atoms": 0.222, "formation_energy_eV_per_atom": -2.485, "structure_is_from": "the Materials Project"}], "energy_above_that_mixture_meV_per_atom": 35}, "structure": {"cell": {"a": 3.933, "c": 16.138}, "sites": [["Ca", "2d", "1/3", "2/3", 0.1033], ["Ga", "2d", "1/3", "2/3", 0.6662], ["Se", "2d", "1/3", "2/3", 0.3991], ["S", "1a", 0, 0, 0], ["S", "2d", "1/3", "2/3", 0.8012]], "relaxed_in": "r²SCAN+rVV10", "before_relaxation": {"source": "a calculated one, made by putting other elements into a structure from the Materials Project or the Crystallography Open Database and relaxing it with the learned potential PET-OMat", "space_group": "P-3m1", "cell": {"a": 3.996, "c": 17.006}, "sites": [["Ca", "2d", "1/3", "2/3", 0.0982], ["Ga", "2d", "1/3", "2/3", 0.6827], ["Se", "2d", "1/3", "2/3", 0.3815], ["S", "1a", 0, 0, 0], ["S", "2d", "1/3", "2/3", 0.812]]}}, "notes_on_the_results": {"notes": ["DFT reaches this structure both by itself and after a learned potential has taken the relaxation's first steps. No distortion of lower symmetry was looked for, except any that an order of spins or orbitals brings, so the crystal may be unstable against one.", "Through its 6 S, Ca shares edges with 9 Ca, and corners with 3 Ca (Ca–S–Ca 180°) and 3 Ga. Through its 3 Se and 1 S, Ga shares corners with 3 Ca and 6 Ga (Ga–Se–Ga 104°).", "The strongest bonds, judged by their lengths, form layers, and the shortest contact between those is Se–Se at 3.97 Å.", "No moments survive from a start with parallel spins.", "The band gap is direct, at Γ."]}, "run_times": {"relaxation_and_ground_state": ["The learned potential PET-MAD, first guess at the structure, which DFT may not use (9 atoms): 10 s on 4 vCPUs (AMD EPYC).", "r²SCAN+rVV10 single point, 2 runs (9 atoms, 72 k-points, spin-polarised): 5 to 16 s each on 4 vCPUs.", "r²SCAN+rVV10 relaxation, 4 runs (9 atoms): from 4 s (36 k-points, 3 steps) to 18 s (225 k-points, 2 steps) on 4 vCPUs, summing to 40 s.", "r²SCAN+rVV10 single point with band energies (9 atoms, 72 k-points, bands at 55 k-points): 4 s on 16 vCPUs (AMD EPYC).", "r²SCAN+rVV10 single point with band energies (9 atoms, 72 k-points, bands at 3 k-points): 8 s on 4 vCPUs (Intel Xeon 6975P-C).", "Together these used 6.3 vCPU-minutes."]}}